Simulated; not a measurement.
{"formula": "KAg2PSeS3", "space_group": "Cm", "property": "spin–orbit splittings at the band edges", "method": {"name": "r²SCAN with spin–orbit coupling", "program": "dft", "known_error": "In our tests on 11 semiconductors with no atom heavier than tellurium, r²SCAN's split-off energies were typically 5% under the measured ones (in Carrier and Wei, arXiv:cond-mat/0403409), while its gaps are usually too narrow, and its spin splittings have had only one test against measurement (Sakano et al., arXiv:1205.3005)."}, "notes": ["The bands, and so the gap, were made self-consistent with spin–orbit coupling, with no atom moved.", "Coordinates of k are in the reciprocal axes of the conventional cell.", "The remaining notes are on the crystal's structure and ground state.", "r²SCAN puts Cu's and Ag's filled d levels too high, so such a compound's gap is typically 0.6 to 1.1 eV too narrow, and can close."], "structure": {"cell": {"a": 8.344, "b": 9.455, "c": 6.259, "beta": 130.37}, "sites": [["K", "2a", 0, 0, 0], ["Ag", "4b", -0.003, 0.2559, 0.4789], ["P", "2a", 0.4802, 0, 0.9673], ["Se", "2a", 0.8163, 0, 0.3566], ["S", "2a", 0.452, 0, 0.6159], ["S", "4b", 0.345, 0.1804, 0.9708]], "relaxed_in": "r²SCAN", "starting_structure": "a calculated one from the Open Quantum Materials Database"}, "values": {"r²SCAN_gap_without_the_coupling_eV": 1.38, "r²SCAN_gap_with_the_coupling_eV": 1.38, "valence_top_at": "zone-boundary point k = (1, 0, −0.5)", "conduction_bottom_at": "Γ", "valence_spin_splitting_meV": 0, "valence_spin_splitting_coefficient_α_eV_Å": 0.12, "conduction_spin_splitting_meV": 0, "conduction_spin_splitting_coefficient_α_eV_Å": 0.07}, "ground_state": {"method": "r²SCAN", "program": "dft", "energy_above_hull_meV_per_atom": 4, "magnetic_order": "none"}, "notes_on_the_results": {"notes": ["Without the coupling, neither edge is a threefold level that lies clear of the other bands, so no split-off energy is given.", "Spins at the valence edge: the band's two branches lie within 1 meV of each other. Near the zone-boundary point k = (1, 0, −0.5) they part by 2αk, with a linear coefficient α of 0.12 eV Å along [0 1 0] and next to nothing across it. The spins keep mostly to one axis, roughly along [1 0 1]. Their component along it makes up 93% of their squared length, with each direction of k weighted by its splitting squared. Rashba's pattern makes up 34% of the spins' squared length, with the same weights.", "Spins at the conduction edge: the band's two branches lie within 1 meV of each other. Near Γ they part by 2αk, with a linear coefficient α of 0.07 eV Å along [0 1 0], 0.05 along [3 0 2], and next to nothing at right angles to both. The spins mix Rashba's pattern with Dresselhaus's. Their component along any one axis makes up at most 65% of their squared length, with each direction of k weighted by its splitting squared. Rashba's pattern makes up 61% of the spins' squared length, with the same weights."]}, "run_times": {"this_property": ["r²SCAN+SOC single point with band energies (8 atoms, 60 k-points, with a search for the band edges over many further k-points): 29 s on 16 vCPUs (Intel Xeon)."]}}